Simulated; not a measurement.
{"formula": "TaNi9Ga2", "space_group": "P4/mmm", "property": "relaxed structure and formation energy", "method": {"name": "r²SCAN", "program": "dft", "known_error": "On magnetic metals in our tests, it missed measured formation enthalpies by 0.08 eV per atom and volumes by 2% on average. Its competing phases and elements may have used any of our builds. Put on one zero, their energies agreed within 0.13 meV per atom in nine of ten, but about one magnetic run in fifty ended in another state."}, "notes": ["A learned potential took the relaxation's first steps, and DFT finished it. No distortion of lower symmetry was looked for, except any that an order of spins or orbitals brings, so the crystal may be unstable against one.", "The values with spin–orbit coupling rest on a further run, with no atom moved and the spins started along c. All the others leave it out.", "The hull is built from a list of measured and predicted phases of these elements, in the same method. Most of those were relaxed by a learned potential and then loosely by DFT, which in a few left the potential's cell as it was.", "In our tests the cohesive energies of 22 transition metals missed by 0.4 eV per atom on average, and a compound carries its elements' errors in proportion.", "The states at the Fermi level are averaged over about 0.1 eV.", "A label such as Ni1 counts that element's sites, in the structure's order.", "The formation energy is relative to bcc Ta, ferromagnetic fcc Ni and α-Ga.", "Our list of phases has no other structure of this formula, so none was compared."], "caution": "Some of these results are doubtful; see the notes after them.", "structure": {"cell": {"a": 3.586, "c": 10.597}, "sites": [["Ta", "1a", 0, 0, 0], ["Ni", "1c", 0.5, 0.5, 0], ["Ni", "2e", 0, 0.5, 0.5], ["Ni", "2h", 0.5, 0.5, 0.3363], ["Ni", "4i", 0, 0.5, 0.1707], ["Ga", "2g", 0, 0, 0.3383]], "relaxed_in": "r²SCAN", "before_relaxation": {"source": "a calculated one, made by putting other elements into a structure from the Materials Project or the Crystallography Open Database and relaxing it with the learned potential PET-OMat", "space_group": "P4/mmm", "cell": {"a": 3.619, "c": 10.718}, "sites": [["Ta", "1a", 0, 0, 0], ["Ni", "1c", 0.5, 0.5, 0], ["Ni", "2e", 0, 0.5, 0.5], ["Ni", "2h", 0.5, 0.5, 0.3349], ["Ni", "4i", 0, 0.5, 0.1699], ["Ga", "2g", 0, 0, 0.3388]]}}, "values": {"formation_energy_eV_per_atom": -0.324, "energy_above_hull_meV_per_atom": 0, "cohesive_energy_eV_per_atom": 4.95, "band_gap_eV": 0.0, "states_at_fermi_level_per_eV_per_atom": 0.48, "unenhanced_sommerfeld_coefficient_mJ_per_K2_per_mol_of_atoms": 1.14, "density_g_per_cm3": 10.34, "volume_Å3_per_atom": 11.36, "magnetic_order": "ferromagnetic", "kind_of_order_is_decided_in_this_method": false, "net_moment_μB_per_formula_unit": 0.82, "formation_energy_with_spin_orbit_eV_per_atom": -0.325, "band_gap_with_spin_orbit_eV": 0.0, "states_at_fermi_level_with_spin_orbit_per_eV_per_atom": 0.49, "dimensions_of_bonding": 3, "is_polar": false, "nearest_neighbours_Å": {"Ni–Ga": 2.48, "Ni–Ni": 2.49, "Ta–Ni": 2.54}, "neighbours": {"Ta": "12 Ni (4 at 2.54 and 8 at 2.55 Å) [cuboctahedron]", "Ni1": "4 Ta at 2.54 Å and 8 Ni at 2.55 Å [cuboctahedron]", "Ni2": "4 Ga at 2.48 Å and 8 Ni (4 at 2.49 and 4 at 2.54 Å) [cuboctahedron]", "Ni3": "8 Ni (4 at 2.49 and 4 at 2.51 Å) and 4 Ga at 2.54 Å [cuboctahedron]", "Ni4": "8 Ni (2 at 2.51, 4 at 2.54 and 2 at 2.55 Å), 2 Ga at 2.52 Å and 2 Ta at 2.55 Å [cuboctahedron]", "Ga": "12 Ni (4 at 2.48, 4 at 2.52 and 4 at 2.54 Å) [cuboctahedron]"}, "shortest_distances_of_other_pairs_Å": {"Ga–Ga": 3.43, "Ta–Ga": 3.59, "Ta–Ta": 3.59}, "lowest_mixture_of_other_formulas": [{"formula": "TaNi12Ga3", "space_group": "P4/mmm", "share_of_atoms": 0.667, "formation_energy_eV_per_atom": -0.312, "structure_is_from": "Alexandria"}, {"formula": "TaNi6Ga", "space_group": "P4/mmm", "share_of_atoms": 0.333, "formation_energy_eV_per_atom": -0.343, "structure_is_from": "the Materials Project"}], "energy_above_that_mixture_meV_per_atom": -2}, "notes_on_the_results": {"notes": ["The relaxed crystal is itself among the listed phases, one built by analogy with a form of TaNi₉Al₂.", "The magnetic order is undecided, since the lowest states are too close to rank with confidence. DFT often gives a metal weak moments that the real one lacks, so this one's may not be real."]}, "run_times": {"relaxation_and_ground_state": ["The learned potential PET-OMat, first guess at the structure, which DFT may not use (12 atoms): 9 s on 4 vCPUs (Intel Xeon).", "r²SCAN single point, 15 runs: from 9 s (12 atoms, 100 k-points, spin-polarised) to 4.4 min (24 atoms, 128 k-points, spin-polarised, light settings) on 4 vCPUs, summing to 20 min.", "r²SCAN single point, 2 runs (24 atoms, 128 k-points, spin-polarised, light settings): 12 to 23 s each on 16 vCPUs (AMD EPYC).", "r²SCAN relaxation (12 atoms, 288 k-points, spin-polarised, 6 steps): 17 s on 16 vCPUs (AMD EPYC).", "r²SCAN single point with band energies (12 atoms, 784 k-points, bands at 164 k-points, spin-polarised): 35 s on 16 vCPUs (AMD EPYC).", "r²SCAN single point with density of states (12 atoms, 128 k-points, 1,024-point k-mesh for the density of states, spin-polarised): 28 s on 4 vCPUs (Intel Xeon Platinum 8488C).", "r²SCAN+SOC single point with density of states (12 atoms, 128 k-points, 1,024-point k-mesh for the density of states): 18 min on 4 vCPUs (Intel Xeon Platinum 8259CL).", "Together these used 3.0 vCPU-hours."]}}